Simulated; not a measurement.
{"formula": "Ni3Cu13", "space_group": "Amm2", "property": "relaxed structure and formation energy", "method": {"name": "r²SCAN", "program": "dft", "known_error": "On alloys and other crystals with few anions or none in our tests, it missed measured formation enthalpies by 0.05 eV per atom and volumes by 1.5% on average. Its competing phases and elements may have used any of our builds. Put on one zero, their energies agreed within 0.13 meV per atom in nine of ten, but about one magnetic run in fifty ended in another state."}, "notes": ["A learned potential took the relaxation's first steps, and DFT finished it. No distortion of lower symmetry was looked for, except any that an order of spins or orbitals brings, so the crystal may be unstable against one.", "The hull is built from a list of measured and predicted phases of these elements, in the same method. Most of those were relaxed by a learned potential and then loosely by DFT, which in a few left the potential's cell as it was.", "In our tests the cohesive energies of 22 transition metals missed by 0.4 eV per atom on average, and a compound carries its elements' errors in proportion.", "The states at the Fermi level are averaged over about 0.1 eV.", "A label such as Ni1 counts that element's sites, in the structure's order.", "The formation energy is relative to ferromagnetic fcc Ni and fcc Cu.", "Our list of phases has no other structure of this formula, so none was compared."], "structure": {"cell": {"a": 4.998, "b": 8.261, "c": 8.697}, "sites": [["Ni", "2a", 0, 0, 0], ["Ni", "4c", 0.2489, 0, 0.2452], ["Cu", "2a", 0, 0, 0.4944], ["Cu", "2b", 0.5, 0, 0.4938], ["Cu", "2b", 0.5, 0, 0.9984], ["Cu", "4c", 0.249, 0, 0.7473], ["Cu", "4d", 0, 0.2473, 0.162], ["Cu", "4e", 0.5, 0.2484, 0.1632], ["Cu", "8f", 0.2486, 0.2497, 0.9118]], "relaxed_in": "r²SCAN", "before_relaxation": {"source": "a calculated one from the Alexandria database", "space_group": "Amm2", "cell": {"a": 5.036, "b": 8.391, "c": 8.848}, "sites": [["Ni", "2a", 0, 0, 0], ["Ni", "4c", 0.2492, 0, 0.2459], ["Cu", "2a", 0, 0, 0.4947], ["Cu", "2b", 0.5, 0, 0.494], ["Cu", "2b", 0.5, 0, 0.9995], ["Cu", "4c", 0.2492, 0, 0.7479], ["Cu", "4d", 0, 0.2463, 0.1615], ["Cu", "4e", 0.5, 0.2478, 0.1629], ["Cu", "8f", 0.2486, 0.2495, 0.9112]]}}, "values": {"formation_energy_eV_per_atom": 0.027, "energy_above_hull_meV_per_atom": 27, "cohesive_energy_eV_per_atom": 4.01, "band_gap_eV": 0.0, "states_at_fermi_level_per_eV_per_atom": 0.45, "unenhanced_sommerfeld_coefficient_mJ_per_K2_per_mol_of_atoms": 1.07, "density_g_per_cm3": 9.27, "volume_Å3_per_atom": 11.22, "magnetic_order": "none", "dimensions_of_bonding": 3, "is_polar": true, "nearest_neighbours_Å": {"Ni–Ni": 2.47, "Ni–Cu": 2.48, "Cu–Cu": 2.49}, "neighbours": {"Ni1": "2 Ni at 2.47 Å and 10 Cu (2 at 2.48, 2 at 2.50 and 6 at 2.53 Å) [anticuboctahedron]", "Ni2": "3 Ni (1 at 2.47, 1 at 2.49 and 1 at 2.51 Å) and 9 Cu at 2.49 to 2.53 Å [anticuboctahedron]", "Cu1, Cu2, Cu6 and Cu7": "10 Cu at 2.49 to 2.55 Å and 2 Ni at 2.50 to 2.53 Å [anticuboctahedron]", "Cu3": "4 Ni (2 at 2.49 and 2 at 2.50 Å) and 8 Cu (2 at 2.50, 2 at 2.52 and 4 at 2.53 Å) [anticuboctahedron]", "Cu4": "11 Cu at 2.49 to 2.54 Å and 1 Ni at 2.53 Å [anticuboctahedron]", "Cu5": "3 Ni (1 at 2.48 and 2 at 2.50 Å) and 9 Cu at 2.50 to 2.55 Å [anticuboctahedron]"}, "lowest_mixture_of_other_formulas": [{"formula": "Cu", "share_of_atoms": 0.812}, {"formula": "Ni", "share_of_atoms": 0.188}], "energy_above_that_mixture_meV_per_atom": 27}, "notes_on_the_results": {"notes": ["The relaxed crystal is itself among the listed phases, one from Alexandria.", "No lower state came from starting with parallel or opposed spins."]}, "run_times": {"relaxation_and_ground_state": ["The learned potential PET-OMat, first guess at the structure, which DFT may not use (16 atoms): 8 s on 4 vCPUs (Intel Xeon).", "r²SCAN single point, 6 runs: from 19 s (16 atoms, 180 k-points, light settings) to 3.0 min (32 atoms, 96 k-points, spin-polarised, light settings) on 4 vCPUs, summing to 7.1 min.", "r²SCAN single point, 6 runs: from 19 s (16 atoms, 180 k-points, spin-polarised, light settings) to 3.0 min (32 atoms, 90 k-points, spin-polarised, light settings) on 16 vCPUs, summing to 7.0 min.", "r²SCAN relaxation (16 atoms, 200 k-points, 5 steps): 50 s on 16 vCPUs (AMD EPYC).", "r²SCAN relaxation (16 atoms, 500 k-points, 6 steps): 1.7 min on 4 vCPUs (AMD EPYC 9R45).", "r²SCAN single point with band energies (16 atoms, 250 k-points, bands at 222 k-points): 63 s on 16 vCPUs (AMD EPYC).", "Together these used 3.0 vCPU-hours."]}}